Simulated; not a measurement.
{"formula": "Sr2Ir2Zn3", "space_group": "C2/m", "property": "relaxed structure and formation energy", "method": {"name": "r²SCAN", "program": "our DFT code", "known_error": "On alloys and other crystals with few anions or none in our tests, it missed measured formation enthalpies by 0.05 eV per atom and volumes by 1.5% on average. Its competing phases and elements may have used any of our builds. Put on one zero, their energies agreed within 0.13 meV per atom in nine of ten, but about one magnetic run in fifty ended in another state."}, "notes": ["A learned potential took the relaxation's first steps, and DFT finished it. No distortion of lower symmetry was looked for, except any that an order of spins or orbitals brings, so the crystal may be unstable against one.", "The values with spin–orbit coupling rest on a further run, with no atom moved. All the others leave it out. In our tests on six compounds, our DFT code and VASP differed by 0.01 eV per atom on average in the coupling's effect on the formation energy.", "The hull is built from a list of measured and predicted phases of these elements, in the same method. Most of those were relaxed by a learned potential and then loosely by DFT, which in a few left the potential's cell as it was.", "In our tests the cohesive energies of 22 transition metals missed by 0.4 eV per atom on average, and a compound carries its elements' errors in proportion.", "The states at the Fermi level are averaged over about 0.1 eV.", "A label such as Zn1 counts that element's sites, in the structure's order.", "The formation energy is relative to fcc Sr (ferromagnetic in r²SCAN, unlike the real metal; the moments lower that metal by about 8 meV per Sr atom), fcc Ir and hcp Zn.", "Our list of phases has no other structure of this formula, so none was compared."], "structure": {"cell": {"a": 10.985, "b": 4.206, "c": 7.37, "beta": 119.32}, "sites": [["Sr", "4i", 0.3628, 0, 0.231], ["Ir", "4i", 0.3724, 0, 0.8055], ["Zn", "2a", 0, 0, 0], ["Zn", "4i", 0.1678, 0, 0.4267]], "relaxed_in": "r²SCAN", "before_relaxation": {"source": "a calculated one from the Alexandria database", "space_group": "C2/m", "cell": {"a": 11.041, "b": 4.291, "c": 7.336, "beta": 118.8}, "sites": [["Sr", "4i", 0.36, 0, 0.2302], ["Ir", "4i", 0.3731, 0, 0.8035], ["Zn", "2a", 0, 0, 0], ["Zn", "4i", 0.1632, 0, 0.4274]]}}, "values": {"formation_energy_eV_per_atom": -0.366, "energy_above_hull_meV_per_atom": 9, "cohesive_energy_eV_per_atom": 3.55, "band_gap_eV": 0.0, "states_at_fermi_level_per_eV_per_atom": 0.44, "unenhanced_sommerfeld_coefficient_mJ_per_K2_per_mol_of_atoms": 1.03, "density_g_per_cm3": 8.45, "volume_Å3_per_atom": 21.21, "magnetic_order": "none", "formation_energy_with_spin_orbit_eV_per_atom": -0.352, "band_gap_with_spin_orbit_eV": 0.0, "states_at_fermi_level_with_spin_orbit_per_eV_per_atom": 0.45, "dimensions_of_bonding": 3, "is_polar": false, "nearest_neighbours_Å": {"Ir–Zn": 2.54, "Sr–Ir": 3.05}, "neighbours": {"Sr": "4 Ir (1 at 3.05, 1 at 3.19 and 2 at 3.24 Å), 8 Zn at 3.11 to 3.61 Å and 3 Sr (1 at 3.62 and 2 at 3.73 Å)", "Ir": "5 Zn (2 at 2.54, 1 at 2.59 and 2 at 2.61 Å), 1 Ir at 2.86 Å and 4 Sr (1 at 3.05, 1 at 3.19 and 2 at 3.24 Å)", "Zn1": "4 Ir at 2.54 Å, 2 Zn at 2.76 Å and 6 Sr at 3.48 Å [icosahedron]", "Zn2": "3 Ir (1 at 2.59 and 2 at 2.61 Å), 3 Zn (2 at 2.63 and 1 at 2.76 Å) and 5 Sr (1 at 3.11, 2 at 3.43 and 2 at 3.61 Å)"}, "lowest_mixture_of_other_formulas": [{"formula": "SrIrZn3", "space_group": "P4/nmm", "share_of_atoms": 0.625, "formation_energy_eV_per_atom": -0.379, "structure_is_from": "OQMD"}, {"formula": "Sr3Ir3Zn", "space_group": "Cmcm", "share_of_atoms": 0.375, "formation_energy_eV_per_atom": -0.37, "structure_is_from": "Alexandria"}], "energy_above_that_mixture_meV_per_atom": 9}, "notes_on_the_results": {"notes": ["The relaxed crystal is itself among the listed phases, one from Alexandria.", "No lower state came from starting with parallel or opposed spins."]}, "run_times": {"relaxation_and_ground_state": ["The learned potential PET-MAD, first guess at the structure, which DFT may not use (7 atoms): 12 s on 4 vCPUs (Intel Xeon).", "Our DFT code, r²SCAN single point, 7 runs (7 atoms): from 12 s (240 k-points, light settings) to 29 s (240 k-points, spin-polarised, light settings) on 4 vCPUs (AMD EPYC), summing to 2.2 min.", "Our DFT code, r²SCAN single point, 5 runs: from 8 s (7 atoms, 672 k-points) to 18 s (14 atoms, 144 k-points, spin-polarised, light settings) on 16 vCPUs (AMD EPYC), summing to 60 s.", "Our DFT code, r²SCAN relaxation (7 atoms, 240 k-points, 8 steps): 12 s on 16 vCPUs (AMD EPYC).", "Our DFT code, r²SCAN single point with band energies (7 atoms, 288 k-points, bands at 386 k-points): 12 s on 16 vCPUs (AMD EPYC).", "Our DFT code, r²SCAN single point with density of states (7 atoms, 135 k-points, 1,080-point k-mesh for the density of states): 11 s on 16 vCPUs (AMD EPYC).", "Our DFT code, r²SCAN+SOC single point with density of states (7 atoms, 135 k-points, 1,080-point k-mesh for the density of states): 30 s on 16 vCPUs (AMD EPYC).", "Together these used 43 vCPU-minutes."]}}